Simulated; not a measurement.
{"material": "amorphous Si₀.₆Zr₀.₄O₂ on 4H-SiC", "family": "amorphous insulators on GaN and silicon carbide", "design": {"channel": "4H-SiC", "host": "Si", "guest": "Zr", "share": 0.4, "nitrogen": 0}, "what": "one periodic stack of amorphous Si₀.₆Zr₀.₄O₂ and 4H-SiC(0001), with two interfaces", "formula": "Zr14C120H24O82Si141", "method": "Quenched from the melt with the learned potential PET-MAD, and partly relaxed in r²SCAN with the channel's inner planes held. The barriers use this stack's line-up, HSE06 edges for the channel, and dielectric-dependent PBE0 edges for the vibrating glass. The channel is two mirrored halves, whose backs are capped with hydrogen and face each other across a gap.", "check_against_measurements": {"summary": "Barriers for holes were compared with 18 photoemission values from three groups, mostly of simple oxides on GaN. A change of insulator within one group's values was 0.63 eV off, against 1.03 eV for predicting no change, but among the metal oxides alone it was hardly better than predicting no change. Barriers for electrons failed the same check (1.6 eV off, no better than no change), and oxynitrides, the interface's own dipole and the other properties are unchecked.", "properties": {"barrier for holes": {"bar": "missed, with an error in a change of 0.63 eV, where 0.5 was allowed and predicting no change gives 1.03", "least_change_taken_as_resolved": "0.65 eV"}}, "failed": {"barrier for electrons": "an error in a change of 1.63 eV, against a bar of 0.50 and 1.60 for predicting no change"}}, "known_limit": "Against 12 measured cases on GaN and SiC, ten of this method's conduction edges were within about 0.8 eV, as often high as low. MgO's was about 3 eV too low, and that of an oxide of Al and Ti 1.5 eV too high. So a change in the barrier for electrons between insulators was no better than predicting none.", "caveats": ["By our own rule, a cell is partly crystallised if its cations' strongest Bragg peak is over half a perfect crystal's. Glassy ones have 0.15 to 0.4 of it, and some lie between.", "The hybrid's gaps of these glasses can miss those of real films by about 2 eV either way. Silica's is 9.9 eV against a measured 8.9 (Afanas'ev and Stesmans, 2000), and MgO's barriers on GaN are 2.3 eV for holes and 0.1 for electrons, against a measured 1.2 and 2.8 (Supardan and colleagues, 2019)."], "against_photoemission": "This very pair wasn't compared. In the check's SiO₂ on 4H-SiC, the insulator's conduction edge over the channel's valence edge is 0.13 eV above one group's measured value, and the barrier for holes is 0.88 eV above one group's measured value. This design may miss by another amount.", "quench_ps": 13.8, "partly_crystallised": false, "strongest_bragg_peak_of_the_cations": 0.268, "barriers_ev": {"electrons": 2.305, "holes": 2.312}, "r2scan_gap_at_one_k_point_ev": 1.482, "largest_force_left_ev_angstrom": 0.073, "structure_from_learned_potential": {"lattice_angstrom": [[9.228, 5.328, 0.0], [-9.228, 5.328, 0.0], [0.0, 0.0, 47.625]], "sites_fractional": [["Si", 0.9915, 0.4995, 0.5758], ["Si", 0.1634, 0.8365, 0.5767], ["Si", 0.9956, 0.0048, 0.5763], ["Si", 0.1595, 0.332, 0.5734], ["Si", 0.3232, 0.6616, 0.5765], ["Si", 0.3279, 0.1626, 0.5766], ["Si", 0.4944, 0.502, 0.5758], ["Si", 0.6626, 0.8328, 0.5758], ["Si", 0.4949, 0.9983, 0.5747], ["Si", 0.6606, 0.3299, 0.5748], ["Si", 0.8307, 0.6696, 0.5753], ["Si", 0.8257, 0.1641, 0.5753], ["C", 0.1601, 0.6675, 0.5633], ["C", 0.3294, 0.9997, 0.5624], ["C", 0.1648, 0.1668, 0.5623], ["C", 0.3282, 0.4994, 0.5621], ["C", 0.4931, 0.829, 0.5629], ["C", 0.4933, 0.3323, 0.5635], ["C", 0.6626, 0.6667, 0.5625], ["C", 0.8287, 0.9994, 0.5621], ["C", 0.6613, 0.165, 0.5616], ["C", 0.8276, 0.5, 0.5622], ["C", 0.9977, 0.837, 0.5633], ["C", 0.9925, 0.3329, 0.5621], ["Si", 0.1656, 0.6672, 0.5231], ["Si", 0.3325, 1.0, 0.5226], ["Si", 0.1667, 0.1664, 0.5226], ["Si", 0.3329, 0.5003, 0.5225], ["Si", 0.4986, 0.8322, 0.5229], ["Si", 0.4983, 0.3329, 0.523], ["Si", 0.666, 0.6668, 0.5227], ["Si", 0.8326, 0.9998, 0.5227], ["Si", 0.666, 0.1663, 0.5223], ["Si", 0.8326, 0.5, 0.5226], ["Si", 0.9998, 0.8342, 0.5231], ["Si", 0.9983, 0.3332, 0.5224], ["C", 0.1667, 0.5, 0.5094], ["C", 0.3333, 0.8333, 0.5094], ["C", 0.1667, 1.0, 0.5094], ["C", 0.3333, 0.3333, 0.5094], ["C", 0.5, 0.6667, 0.5094], ["C", 0.5, 0.1667, 0.5094], ["C", 0.6667, 0.5, 0.5094], ["C", 0.8333, 0.8333, 0.5094], ["C", 0.6667, 1.0, 0.5094], ["C", 0.8333, 0.3333, 0.5094], ["C", 0.0, 0.6667, 0.5094], ["C", 0.0, 0.1667, 0.5094], ["Si", 0.1667, 0.5, 0.4697], ["Si", 0.3333, 0.8333, 0.4697], ["Si", 0.1667, 1.0, 0.4697], ["Si", 0.3333, 0.3333, 0.4697], ["Si", 0.5, 0.6667, 0.4697], ["Si", 0.5, 0.1667, 0.4697], ["Si", 0.6667, 0.5, 0.4697], ["Si", 0.8333, 0.8333, 0.4697], ["Si", 0.6667, 1.0, 0.4697], ["Si", 0.8333, 0.3333, 0.4697], ["Si", 0.0, 0.6667, 0.4697], ["Si", 0.0, 0.1667, 0.4697], ["C", 0.1667, 0.6667, 0.4564], ["C", 0.3333, 0.0, 0.4564], ["C", 0.1667, 0.1667, 0.4564], ["C", 0.3333, 0.5, 0.4564], ["C", 0.5, 0.8333, 0.4564], ["C", 0.5, 0.3333, 0.4564], ["C", 0.6667, 0.6667, 0.4564], ["C", 0.8333, 0.0, 0.4564], ["C", 0.6667, 0.1667, 0.4564], ["C", 0.8333, 0.5, 0.4564], ["C", 0.0, 0.8333, 0.4564], ["C", 0.0, 0.3333, 0.4564], ["Si", 0.1667, 0.6667, 0.4168], ["Si", 0.3333, 0.0, 0.4168], ["Si", 0.1667, 0.1667, 0.4168], ["Si", 0.3333, 0.5, 0.4168], ["Si", 0.5, 0.8333, 0.4168], ["Si", 0.5, 0.3333, 0.4168], ["Si", 0.6667, 0.6667, 0.4168], ["Si", 0.8333, 0.0, 0.4168], ["Si", 0.6667, 0.1667, 0.4168], ["Si", 0.8333, 0.5, 0.4168], ["Si", 0.0, 0.8333, 0.4168], ["Si", 0.0, 0.3333, 0.4168], ["C", 1.0, 0.5, 0.4037], ["C", 0.1667, 0.8333, 0.4037], ["C", 0.0, 0.0, 0.4037], ["C", 0.1667, 0.3333, 0.4037], ["C", 0.3333, 0.6667, 0.4037], ["C", 0.3333, 0.1667, 0.4037], ["C", 0.5, 0.5, 0.4037], ["C", 0.6667, 0.8333, 0.4037], ["C", 0.5, 1.0, 0.4037], ["C", 0.6667, 0.3333, 0.4037], ["C", 0.8333, 0.6667, 0.4037], ["C", 0.8333, 0.1667, 0.4037], ["Si", 1.0, 0.5, 0.3639], ["Si", 0.1667, 0.8333, 0.3639], ["Si", 0.0, 0.0, 0.3639], ["Si", 0.1667, 0.3333, 0.3639], ["Si", 0.3333, 0.6667, 0.3639], ["Si", 0.3333, 0.1667, 0.3639], ["Si", 0.5, 0.5, 0.3639], ["Si", 0.6667, 0.8333, 0.3639], ["Si", 0.5, 1.0, 0.3639], ["Si", 0.6667, 0.3333, 0.3639], ["Si", 0.8333, 0.6667, 0.3639], ["Si", 0.8333, 0.1667, 0.3639], ["C", 0.1667, 0.6667, 0.3507], ["C", 0.3333, 0.0, 0.3507], ["C", 0.1667, 0.1667, 0.3507], ["C", 0.3333, 0.5, 0.3507], ["C", 0.5, 0.8333, 0.3507], ["C", 0.5, 0.3333, 0.3507], ["C", 0.6667, 0.6667, 0.3507], ["C", 0.8333, 0.0, 0.3507], ["C", 0.6667, 0.1667, 0.3507], ["C", 0.8333, 0.5, 0.3507], ["C", 0.0, 0.8333, 0.3507], ["C", 0.0, 0.3333, 0.3507], ["H", 0.1667, 0.6667, 0.3282], ["H", 0.3333, 0.0, 0.3282], ["H", 0.1667, 0.1667, 0.3282], ["H", 0.3333, 0.5, 0.3282], ["H", 0.5, 0.8333, 0.3282], ["H", 0.5, 0.3333, 0.3282], ["H", 0.6667, 0.6667, 0.3282], ["H", 0.8333, 0.0, 0.3282], ["H", 0.6667, 0.1667, 0.3282], ["H", 0.8333, 0.5, 0.3282], ["H", 0.0, 0.8333, 0.3282], ["H", 0.0, 0.3333, 0.3282], ["Si", 0.003, 0.5058, 0.0005], ["Si", 0.1644, 0.8426, 0.9984], ["Si", 0.0012, 0.0038, 0.0005], ["Si", 0.1699, 0.3385, 0.9994], ["Si", 0.3362, 0.6723, 0.0074], ["Si", 0.3379, 0.179, 0.9985], ["Si", 0.5056, 0.5064, 0.0009], ["Si", 0.6723, 0.8407, 0.9998], ["Si", 0.5008, 0.0065, 0.0002], ["Si", 0.673, 0.34, 0.9998], ["Si", 0.8383, 0.6733, 0.0001], ["Si", 0.836, 0.1736, 0.9993], ["C", 0.17, 0.6761, 0.0124], ["C", 0.3332, 0.007, 0.0114], ["C", 0.1688, 0.172, 0.0128], ["C", 0.3355, 0.5044, 0.0139], ["C", 0.5033, 0.839, 0.0136], ["C", 0.5041, 0.3389, 0.0134], ["C", 0.6705, 0.6729, 0.0127], ["C", 0.8365, 0.0069, 0.0132], ["C", 0.6684, 0.17, 0.0135], ["C", 0.8379, 0.5072, 0.0138], ["C", 0.002, 0.8384, 0.0143], ["C", 0.0039, 0.3384, 0.0127], ["Si", 0.1664, 0.6686, 0.0533], ["Si", 0.3329, 0.002, 0.0521], ["Si", 0.1668, 0.1672, 0.0525], ["Si", 0.3334, 0.4999, 0.0538], ["Si", 0.5013, 0.8348, 0.0537], ["Si", 0.5009, 0.3338, 0.0528], ["Si", 0.668, 0.6677, 0.0527], ["Si", 0.8341, 0.0014, 0.0527], ["Si", 0.6671, 0.1674, 0.0527], ["Si", 0.8336, 0.501, 0.0529], ["Si", 0.0004, 0.8342, 0.0532], ["Si", 0.0001, 0.3332, 0.0526], ["C", 0.1667, 0.5, 0.066], ["C", 0.3333, 0.8333, 0.066], ["C", 0.1667, 1.0, 0.066], ["C", 0.3333, 0.3333, 0.066], ["C", 0.5, 0.6667, 0.066], ["C", 0.5, 0.1667, 0.066], ["C", 0.6667, 0.5, 0.066], ["C", 0.8333, 0.8333, 0.066], ["C", 0.6667, 1.0, 0.066], ["C", 0.8333, 0.3333, 0.066], ["C", 0.0, 0.6667, 0.066], ["C", 0.0, 0.1667, 0.066], ["Si", 0.1667, 0.5, 0.1057], ["Si", 0.3333, 0.8333, 0.1057], ["Si", 0.1667, 1.0, 0.1057], ["Si", 0.3333, 0.3333, 0.1057], ["Si", 0.5, 0.6667, 0.1057], ["Si", 0.5, 0.1667, 0.1057], ["Si", 0.6667, 0.5, 0.1057], ["Si", 0.8333, 0.8333, 0.1057], ["Si", 0.6667, 1.0, 0.1057], ["Si", 0.8333, 0.3333, 0.1057], ["Si", 0.0, 0.6667, 0.1057], ["Si", 0.0, 0.1667, 0.1057], ["C", 0.1667, 0.6667, 0.119], ["C", 0.3333, 0.0, 0.119], ["C", 0.1667, 0.1667, 0.119], ["C", 0.3333, 0.5, 0.119], ["C", 0.5, 0.8333, 0.119], ["C", 0.5, 0.3333, 0.119], ["C", 0.6667, 0.6667, 0.119], ["C", 0.8333, 0.0, 0.119], ["C", 0.6667, 0.1667, 0.119], ["C", 0.8333, 0.5, 0.119], ["C", 0.0, 0.8333, 0.119], ["C", 0.0, 0.3333, 0.119], ["Si", 0.1667, 0.6667, 0.1586], ["Si", 0.3333, 0.0, 0.1586], ["Si", 0.1667, 0.1667, 0.1586], ["Si", 0.3333, 0.5, 0.1586], ["Si", 0.5, 0.8333, 0.1586], ["Si", 0.5, 0.3333, 0.1586], ["Si", 0.6667, 0.6667, 0.1586], ["Si", 0.8333, 0.0, 0.1586], ["Si", 0.6667, 0.1667, 0.1586], ["Si", 0.8333, 0.5, 0.1586], ["Si", 0.0, 0.8333, 0.1586], ["Si", 0.0, 0.3333, 0.1586], ["C", 1.0, 0.5, 0.1717], ["C", 0.1667, 0.8333, 0.1717], ["C", 0.0, 0.0, 0.1717], ["C", 0.1667, 0.3333, 0.1717], ["C", 0.3333, 0.6667, 0.1717], ["C", 0.3333, 0.1667, 0.1717], ["C", 0.5, 0.5, 0.1717], ["C", 0.6667, 0.8333, 0.1717], ["C", 0.5, 1.0, 0.1717], ["C", 0.6667, 0.3333, 0.1717], ["C", 0.8333, 0.6667, 0.1717], ["C", 0.8333, 0.1667, 0.1717], ["Si", 1.0, 0.5, 0.2115], ["Si", 0.1667, 0.8333, 0.2115], ["Si", 0.0, 0.0, 0.2115], ["Si", 0.1667, 0.3333, 0.2115], ["Si", 0.3333, 0.6667, 0.2115], ["Si", 0.3333, 0.1667, 0.2115], ["Si", 0.5, 0.5, 0.2115], ["Si", 0.6667, 0.8333, 0.2115], ["Si", 0.5, 1.0, 0.2115], ["Si", 0.6667, 0.3333, 0.2115], ["Si", 0.8333, 0.6667, 0.2115], ["Si", 0.8333, 0.1667, 0.2115], ["C", 0.1667, 0.6667, 0.2247], ["C", 0.3333, 0.0, 0.2247], ["C", 0.1667, 0.1667, 0.2247], ["C", 0.3333, 0.5, 0.2247], ["C", 0.5, 0.8333, 0.2247], ["C", 0.5, 0.3333, 0.2247], ["C", 0.6667, 0.6667, 0.2247], ["C", 0.8333, 0.0, 0.2247], ["C", 0.6667, 0.1667, 0.2247], ["C", 0.8333, 0.5, 0.2247], ["C", 0.0, 0.8333, 0.2247], ["C", 0.0, 0.3333, 0.2247], ["H", 0.1667, 0.6667, 0.2472], ["H", 0.3333, 0.0, 0.2472], ["H", 0.1667, 0.1667, 0.2472], ["H", 0.3333, 0.5, 0.2472], ["H", 0.5, 0.8333, 0.2472], ["H", 0.5, 0.3333, 0.2472], ["H", 0.6667, 0.6667, 0.2472], ["H", 0.8333, 0.0, 0.2472], ["H", 0.6667, 0.1667, 0.2472], ["H", 0.8333, 0.5, 0.2472], ["H", 0.0, 0.8333, 0.2472], ["H", 0.0, 0.3333, 0.2472], ["Si", 0.253, 0.9917, 0.6334], ["O", 0.3502, 0.9615, 0.656], ["O", 0.8057, 0.5629, 0.8455], ["O", 0.591, 0.4923, 0.6571], ["Si", 0.9895, 0.8423, 0.9512], ["O", 0.8964, 0.5495, 0.7184], ["O", 0.8308, 0.1651, 0.764], ["Si", 0.0062, 0.8659, 0.8839], ["Si", 0.8779, 0.1875, 0.6855], ["O", 0.216, 0.2737, 0.7155], ["O", 0.9962, 0.9852, 0.9662], ["O", 0.6322, 0.3706, 0.7055], ["O", 0.8063, 0.1498, 0.6097], ["O", 0.4967, 0.9999, 0.6091], ["O", 0.0454, 0.2749, 0.8553], ["O", 0.7027, 0.1865, 0.9182], ["Zr", 0.1352, 0.4846, 0.6348], ["O", 0.0503, 0.3592, 0.7842], ["O", 0.0742, 0.9761, 0.7182], ["O", 0.4982, 0.9948, 0.9663], ["O", 0.0525, 0.7446, 0.88], ["O", 0.004, 0.0328, 0.61], ["O", 0.3143, 0.1411, 0.6122], ["O", 0.3711, 0.5614, 0.7096], ["O", 0.7593, 0.7242, 0.8072], ["O", 0.3722, 0.3979, 0.9191], ["Si", 0.7231, 0.7193, 0.7734], ["O", 0.0135, 0.5125, 0.967], ["Zr", 0.1694, 0.763, 0.7932], ["O", 0.7227, 0.3475, 0.762], ["O", 0.7636, 0.9973, 0.8718], ["O", 0.4777, 0.6603, 0.6585], ["O", 0.3468, 0.8852, 0.8139], ["Zr", 0.7446, 0.4966, 0.6336], ["Si", 0.3675, 0.6566, 0.6832], ["O", 0.4167, 0.822, 0.6914], ["Si", 0.2475, 0.4297, 0.7282], ["O", 0.5787, 0.7085, 0.8747], ["Zr", 0.9433, 0.5329, 0.8704], ["O", 0.0759, 0.5267, 0.8412], ["O", 0.2951, 0.6328, 0.6105], ["Si", 0.5165, 0.2552, 0.8605], ["O", 0.8499, 0.4696, 0.6647], ["Si", 0.2298, 0.4773, 0.787], ["O", 0.0244, 0.7752, 0.8172], ["O", 0.1519, 0.788, 0.6978], ["O", 0.9805, 0.4459, 0.9042], ["Si", 0.9725, 0.1794, 0.7803], ["O", 0.6723, 0.8584, 0.9664], ["O", 0.6946, 0.3492, 0.9668], ["Si", 0.5985, 0.8688, 0.878], ["Si", 0.7956, 0.422, 0.6963], ["Si", 0.8644, 0.7156, 0.8303], ["O", 0.3976, 0.1883, 0.755], ["Si", 0.3653, 0.0319, 0.7446], ["O", 0.0054, 0.2643, 0.6606], ["Zr", 0.4444, 0.5022, 0.8822], ["O", 0.488, 0.9024, 0.8605], ["O", 0.9838, 0.4964, 0.6107], ["O", 0.8338, 0.1812, 0.9648], ["O", 0.4791, 0.3806, 0.8552], ["O", 0.8826, 0.8268, 0.8573], ["Si", 0.0714, 0.1199, 0.7246], ["O", 0.8323, 0.6698, 0.6096], ["Si", 0.4802, 0.9882, 0.8332], ["Zr", 0.6502, 0.9938, 0.6317], ["O", 0.2572, 0.4391, 0.8186], ["O", 0.8556, 0.6961, 0.9658], ["Zr", 0.93, 0.4219, 0.7504], ["O", 0.4849, 0.9936, 0.756], ["O", 0.9649, 0.8477, 0.9181], ["O", 0.2982, 0.3862, 0.6503], ["O", 0.663, 0.842, 0.6103], ["O", 0.1745, 0.8556, 0.6115], ["Zr", 0.0237, 0.7744, 0.7314], ["O", 0.2108, 0.8974, 0.7576], ["O", 0.3046, 0.4412, 0.7609], ["O", 0.7336, 0.0692, 0.6695], ["O", 0.059, 0.1363, 0.7585], ["O", 0.2764, 0.5092, 0.8712], ["O", 0.6931, 0.3049, 0.8666], ["O", 0.6293, 0.0461, 0.8158], ["O", 0.6577, 0.327, 0.609], ["Zr", 0.6498, 0.0013, 0.942], ["O", 0.936, 0.0875, 0.8086], ["Zr", 0.8654, 0.3848, 0.9391], ["O", 0.157, 0.0298, 0.6546], ["Si", 0.4635, 0.5128, 0.644], ["O", 0.1011, 0.4363, 0.7293], ["O", 0.2005, 0.3509, 0.9654], ["Zr", 0.9458, 0.0659, 0.8514], ["O", 0.4868, 0.4985, 0.9672], ["O", 0.1365, 0.8437, 0.9641], ["O", 0.3769, 0.033, 0.7107], ["O", 0.8377, 0.2952, 0.7038], ["O", 0.0864, 0.0372, 0.8771], ["Si", 0.3152, 0.8986, 0.6887], ["Si", 0.6498, 0.282, 0.9007], ["O", 0.5599, 0.875, 0.9107], ["Zr", 0.5745, 0.3751, 0.7456], ["O", 0.4489, 0.1202, 0.8401], ["Si", 0.3488, 0.3602, 0.9515], ["O", 0.1444, 0.3287, 0.6077], ["O", 0.6094, 0.5548, 0.7639], ["O", 0.0136, 0.6212, 0.7649], ["O", 0.8649, 0.777, 0.7539], ["O", 0.6518, 0.8229, 0.7711], ["O", 0.4776, 0.2075, 0.8944], ["O", 0.2549, 0.6359, 0.7856], ["O", 0.7386, 0.4419, 0.9139], ["Si", 0.1613, 0.4379, 0.8459], ["O", 0.4971, 0.5141, 0.6102], ["Zr", 0.1228, 0.1811, 0.6395], ["Zr", 0.6408, 0.9974, 0.7766], ["O", 0.3427, 0.2124, 0.9645], ["O", 0.934, 0.1139, 0.708], ["O", 0.2057, 0.5853, 0.6701]]}, "structure_after_r2scan": {"lattice_angstrom": [[9.228, 5.328, 0.0], [-9.228, 5.328, 0.0], [0.0, 0.0, 47.625]], "sites_fractional": [["Si", 0.9931, 0.4977, 0.5749], ["Si", 0.165, 0.8324, 0.5757], ["Si", 0.9973, 0.0017, 0.5762], ["Si", 0.1632, 0.33, 0.5743], ["Si", 0.3229, 0.6575, 0.5768], ["Si", 0.3299, 0.1582, 0.5761], ["Si", 0.4966, 0.4982, 0.5758], ["Si", 0.663, 0.8304, 0.5756], ["Si", 0.497, 0.9967, 0.5744], ["Si", 0.6625, 0.3281, 0.5743], ["Si", 0.832, 0.6672, 0.5752], ["Si", 0.8273, 0.162, 0.5752], ["C", 0.1614, 0.6644, 0.5627], ["C", 0.3309, 0.9964, 0.5618], ["C", 0.1666, 0.1649, 0.5625], ["C", 0.3303, 0.497, 0.5623], ["C", 0.4931, 0.8264, 0.563], ["C", 0.4947, 0.329, 0.5632], ["C", 0.6638, 0.6646, 0.5626], ["C", 0.83, 0.9972, 0.5621], ["C", 0.6634, 0.1634, 0.5613], ["C", 0.8288, 0.498, 0.5617], ["C", 0.9991, 0.8345, 0.563], ["C", 0.9958, 0.3309, 0.5625], ["Si", 0.1659, 0.6665, 0.5229], ["Si", 0.3329, 0.9995, 0.5224], ["Si", 0.1671, 0.1663, 0.5228], ["Si", 0.3331, 0.4998, 0.5227], ["Si", 0.4983, 0.8314, 0.523], ["Si", 0.4984, 0.3322, 0.523], ["Si", 0.6662, 0.6665, 0.5228], ["Si", 0.8327, 0.9993, 0.5227], ["Si", 0.6663, 0.166, 0.5222], ["Si", 0.8328, 0.4998, 0.5224], ["Si", 0.9999, 0.8338, 0.523], ["Si", 0.9988, 0.3327, 0.5227], ["C", 0.1667, 0.5, 0.5094], ["C", 0.3333, 0.8333, 0.5094], ["C", 0.1667, 1.0, 0.5094], ["C", 0.3333, 0.3333, 0.5094], ["C", 0.5, 0.6667, 0.5094], ["C", 0.5, 0.1667, 0.5094], ["C", 0.6667, 0.5, 0.5094], ["C", 0.8333, 0.8333, 0.5094], ["C", 0.6667, 1.0, 0.5094], ["C", 0.8333, 0.3333, 0.5094], ["C", 0.0, 0.6667, 0.5094], ["C", 0.0, 0.1667, 0.5094], ["Si", 0.1667, 0.5, 0.4697], ["Si", 0.3333, 0.8333, 0.4697], ["Si", 0.1667, 1.0, 0.4697], ["Si", 0.3333, 0.3333, 0.4697], ["Si", 0.5, 0.6667, 0.4697], ["Si", 0.5, 0.1667, 0.4697], ["Si", 0.6667, 0.5, 0.4697], ["Si", 0.8333, 0.8333, 0.4697], ["Si", 0.6667, 1.0, 0.4697], ["Si", 0.8333, 0.3333, 0.4697], ["Si", 0.0, 0.6667, 0.4697], ["Si", 0.0, 0.1667, 0.4697], ["C", 0.1667, 0.6667, 0.4564], ["C", 0.3333, 0.0, 0.4564], ["C", 0.1667, 0.1667, 0.4564], ["C", 0.3333, 0.5, 0.4564], ["C", 0.5, 0.8333, 0.4564], ["C", 0.5, 0.3333, 0.4564], ["C", 0.6667, 0.6667, 0.4564], ["C", 0.8333, 0.0, 0.4564], ["C", 0.6667, 0.1667, 0.4564], ["C", 0.8333, 0.5, 0.4564], ["C", 0.0, 0.8333, 0.4564], ["C", 0.0, 0.3333, 0.4564], ["Si", 0.1667, 0.6667, 0.4168], ["Si", 0.3333, 0.0, 0.4168], ["Si", 0.1667, 0.1667, 0.4168], ["Si", 0.3333, 0.5, 0.4168], ["Si", 0.5, 0.8333, 0.4168], ["Si", 0.5, 0.3333, 0.4168], ["Si", 0.6667, 0.6667, 0.4168], ["Si", 0.8333, 0.0, 0.4168], ["Si", 0.6667, 0.1667, 0.4168], ["Si", 0.8333, 0.5, 0.4168], ["Si", 0.0, 0.8333, 0.4168], ["Si", 0.0, 0.3333, 0.4168], ["C", 1.0, 0.5, 0.4037], ["C", 0.1667, 0.8333, 0.4037], ["C", 0.0, 0.0, 0.4037], ["C", 0.1667, 0.3333, 0.4037], ["C", 0.3333, 0.6667, 0.4037], ["C", 0.3333, 0.1667, 0.4037], ["C", 0.5, 0.5, 0.4037], ["C", 0.6667, 0.8333, 0.4037], ["C", 0.5, 1.0, 0.4037], ["C", 0.6667, 0.3333, 0.4037], ["C", 0.8333, 0.6667, 0.4037], ["C", 0.8333, 0.1667, 0.4037], ["Si", 1.0, 0.5, 0.3639], ["Si", 0.1667, 0.8333, 0.3639], ["Si", 0.0, 0.0, 0.3639], ["Si", 0.1667, 0.3333, 0.3639], ["Si", 0.3333, 0.6667, 0.3639], ["Si", 0.3333, 0.1667, 0.3639], ["Si", 0.5, 0.5, 0.3639], ["Si", 0.6667, 0.8333, 0.3639], ["Si", 0.5, 1.0, 0.3639], ["Si", 0.6667, 0.3333, 0.3639], ["Si", 0.8333, 0.6667, 0.3639], ["Si", 0.8333, 0.1667, 0.3639], ["C", 0.1667, 0.6667, 0.3507], ["C", 0.3333, 0.0, 0.3507], ["C", 0.1667, 0.1667, 0.3507], ["C", 0.3333, 0.5, 0.3507], ["C", 0.5, 0.8333, 0.3507], ["C", 0.5, 0.3333, 0.3507], ["C", 0.6667, 0.6667, 0.3507], ["C", 0.8333, 0.0, 0.3507], ["C", 0.6667, 0.1667, 0.3507], ["C", 0.8333, 0.5, 0.3507], ["C", 0.0, 0.8333, 0.3507], ["C", 0.0, 0.3333, 0.3507], ["H", 0.1667, 0.6667, 0.3282], ["H", 0.3333, 0.0, 0.3282], ["H", 0.1667, 0.1667, 0.3282], ["H", 0.3333, 0.5, 0.3282], ["H", 0.5, 0.8333, 0.3282], ["H", 0.5, 0.3333, 0.3282], ["H", 0.6667, 0.6667, 0.3282], ["H", 0.8333, 0.0, 0.3282], ["H", 0.6667, 0.1667, 0.3282], ["H", 0.8333, 0.5, 0.3282], ["H", 0.0, 0.8333, 0.3282], ["H", 0.0, 0.3333, 0.3282], ["Si", 0.0036, 0.5027, 0.0003], ["Si", 0.1657, 0.8385, 0.9989], ["Si", 0.0021, 0.9999, 0.0], ["Si", 0.1705, 0.3342, 0.9992], ["Si", 0.3364, 0.6689, 0.0072], ["Si", 0.338, 0.1734, 0.9993], ["Si", 0.5052, 0.502, 0.0007], ["Si", 0.672, 0.8363, 0.9998], ["Si", 0.5011, 0.0025, 0.9995], ["Si", 0.675, 0.3373, 0.9982], ["Si", 0.8386, 0.6701, 0.9999], ["Si", 0.8357, 0.168, 0.9991], ["C", 0.1701, 0.6724, 0.0126], ["C", 0.3345, 0.0031, 0.0116], ["C", 0.1685, 0.168, 0.0129], ["C", 0.3357, 0.5014, 0.0137], ["C", 0.5035, 0.836, 0.0134], ["C", 0.5061, 0.3359, 0.0131], ["C", 0.6703, 0.669, 0.0126], ["C", 0.8371, 0.0029, 0.0129], ["C", 0.6687, 0.1673, 0.0127], ["C", 0.8379, 0.504, 0.0132], ["C", 0.0023, 0.8353, 0.0143], ["C", 0.0038, 0.3346, 0.0124], ["Si", 0.1664, 0.6679, 0.0534], ["Si", 0.3332, 0.0012, 0.0522], ["Si", 0.1663, 0.1664, 0.0525], ["Si", 0.3333, 0.4994, 0.0537], ["Si", 0.5012, 0.8343, 0.0535], ["Si", 0.5019, 0.3335, 0.0525], ["Si", 0.6679, 0.6668, 0.0526], ["Si", 0.8344, 0.0007, 0.0525], ["Si", 0.6669, 0.1671, 0.0523], ["Si", 0.8334, 0.5003, 0.0525], ["Si", 0.0004, 0.8338, 0.053], ["Si", 1.0, 0.3324, 0.0524], ["C", 0.1667, 0.5, 0.066], ["C", 0.3333, 0.8333, 0.066], ["C", 0.1667, 1.0, 0.066], ["C", 0.3333, 0.3333, 0.066], ["C", 0.5, 0.6667, 0.066], ["C", 0.5, 0.1667, 0.066], ["C", 0.6667, 0.5, 0.066], ["C", 0.8333, 0.8333, 0.066], ["C", 0.6667, 1.0, 0.066], ["C", 0.8333, 0.3333, 0.066], ["C", 0.0, 0.6667, 0.066], ["C", 0.0, 0.1667, 0.066], ["Si", 0.1667, 0.5, 0.1057], ["Si", 0.3333, 0.8333, 0.1057], ["Si", 0.1667, 1.0, 0.1057], ["Si", 0.3333, 0.3333, 0.1057], ["Si", 0.5, 0.6667, 0.1057], ["Si", 0.5, 0.1667, 0.1057], ["Si", 0.6667, 0.5, 0.1057], ["Si", 0.8333, 0.8333, 0.1057], ["Si", 0.6667, 1.0, 0.1057], ["Si", 0.8333, 0.3333, 0.1057], ["Si", 0.0, 0.6667, 0.1057], ["Si", 0.0, 0.1667, 0.1057], ["C", 0.1667, 0.6667, 0.119], ["C", 0.3333, 0.0, 0.119], ["C", 0.1667, 0.1667, 0.119], ["C", 0.3333, 0.5, 0.119], ["C", 0.5, 0.8333, 0.119], ["C", 0.5, 0.3333, 0.119], ["C", 0.6667, 0.6667, 0.119], ["C", 0.8333, 0.0, 0.119], ["C", 0.6667, 0.1667, 0.119], ["C", 0.8333, 0.5, 0.119], ["C", 0.0, 0.8333, 0.119], ["C", 0.0, 0.3333, 0.119], ["Si", 0.1667, 0.6667, 0.1586], ["Si", 0.3333, 0.0, 0.1586], ["Si", 0.1667, 0.1667, 0.1586], ["Si", 0.3333, 0.5, 0.1586], ["Si", 0.5, 0.8333, 0.1586], ["Si", 0.5, 0.3333, 0.1586], ["Si", 0.6667, 0.6667, 0.1586], ["Si", 0.8333, 0.0, 0.1586], ["Si", 0.6667, 0.1667, 0.1586], ["Si", 0.8333, 0.5, 0.1586], ["Si", 0.0, 0.8333, 0.1586], ["Si", 0.0, 0.3333, 0.1586], ["C", 1.0, 0.5, 0.1717], ["C", 0.1667, 0.8333, 0.1717], ["C", 0.0, 0.0, 0.1717], ["C", 0.1667, 0.3333, 0.1717], ["C", 0.3333, 0.6667, 0.1717], ["C", 0.3333, 0.1667, 0.1717], ["C", 0.5, 0.5, 0.1717], ["C", 0.6667, 0.8333, 0.1717], ["C", 0.5, 1.0, 0.1717], ["C", 0.6667, 0.3333, 0.1717], ["C", 0.8333, 0.6667, 0.1717], ["C", 0.8333, 0.1667, 0.1717], ["Si", 1.0, 0.5, 0.2115], ["Si", 0.1667, 0.8333, 0.2115], ["Si", 0.0, 0.0, 0.2115], ["Si", 0.1667, 0.3333, 0.2115], ["Si", 0.3333, 0.6667, 0.2115], ["Si", 0.3333, 0.1667, 0.2115], ["Si", 0.5, 0.5, 0.2115], ["Si", 0.6667, 0.8333, 0.2115], ["Si", 0.5, 1.0, 0.2115], ["Si", 0.6667, 0.3333, 0.2115], ["Si", 0.8333, 0.6667, 0.2115], ["Si", 0.8333, 0.1667, 0.2115], ["C", 0.1667, 0.6667, 0.2247], ["C", 0.3333, 0.0, 0.2247], ["C", 0.1667, 0.1667, 0.2247], ["C", 0.3333, 0.5, 0.2247], ["C", 0.5, 0.8333, 0.2247], ["C", 0.5, 0.3333, 0.2247], ["C", 0.6667, 0.6667, 0.2247], ["C", 0.8333, 0.0, 0.2247], ["C", 0.6667, 0.1667, 0.2247], ["C", 0.8333, 0.5, 0.2247], ["C", 0.0, 0.8333, 0.2247], ["C", 0.0, 0.3333, 0.2247], ["H", 0.1667, 0.6667, 0.2472], ["H", 0.3333, 0.0, 0.2472], ["H", 0.1667, 0.1667, 0.2472], ["H", 0.3333, 0.5, 0.2472], ["H", 0.5, 0.8333, 0.2472], ["H", 0.5, 0.3333, 0.2472], ["H", 0.6667, 0.6667, 0.2472], ["H", 0.8333, 0.0, 0.2472], ["H", 0.6667, 0.1667, 0.2472], ["H", 0.8333, 0.5, 0.2472], ["H", 0.0, 0.8333, 0.2472], ["H", 0.0, 0.3333, 0.2472], ["Si", 0.2635, 0.9771, 0.6324], ["O", 0.3601, 0.9409, 0.6545], ["O", 0.8676, 0.538, 0.8483], ["O", 0.6232, 0.4799, 0.6545], ["Si", 0.9951, 0.8359, 0.9514], ["O", 0.9245, 0.529, 0.7186], ["O", 0.8312, 0.1095, 0.7668], ["Si", 0.0357, 0.8529, 0.8847], ["Si", 0.8982, 0.1681, 0.6849], ["O", 0.2383, 0.247, 0.715], ["O", 0.999, 0.9791, 0.9656], ["O", 0.6618, 0.3538, 0.7042], ["O", 0.8097, 0.1491, 0.6096], ["O", 0.5017, 0.0011, 0.6087], ["O", 0.0387, 0.2413, 0.8545], ["O", 0.7112, 0.1717, 0.9163], ["Zr", 0.128, 0.4712, 0.6346], ["O", 0.0612, 0.3193, 0.7831], ["O", 0.0951, 0.9499, 0.7175], ["O", 0.4988, 0.9873, 0.9655], ["O", 0.1045, 0.7481, 0.8837], ["O", 0.0082, 0.027, 0.6099], ["O", 0.3171, 0.1283, 0.6116], ["O", 0.3904, 0.5388, 0.71], ["O", 0.7994, 0.6745, 0.8078], ["O", 0.3765, 0.3647, 0.9196], ["Si", 0.7519, 0.6835, 0.7753], ["O", 0.0168, 0.5082, 0.9667], ["Zr", 0.2088, 0.7371, 0.792], ["O", 0.7511, 0.3206, 0.761], ["O", 0.7708, 0.9401, 0.8725], ["O", 0.4901, 0.6277, 0.6585], ["O", 0.4192, 0.8671, 0.8057], ["Zr", 0.7834, 0.4921, 0.6324], ["Si", 0.3821, 0.6274, 0.6826], ["O", 0.4306, 0.7956, 0.6885], ["Si", 0.2695, 0.4022, 0.7281], ["O", 0.5875, 0.6543, 0.8796], ["Zr", 0.01, 0.5358, 0.8757], ["O", 0.1321, 0.5161, 0.8461], ["O", 0.2866, 0.6233, 0.6105], ["Si", 0.5294, 0.2157, 0.8563], ["O", 0.8851, 0.4504, 0.6641], ["Si", 0.2414, 0.4312, 0.7873], ["O", 0.0742, 0.7522, 0.8183], ["O", 0.1677, 0.7619, 0.6962], ["O", 0.021, 0.426, 0.9087], ["Si", 0.9815, 0.1364, 0.7802], ["O", 0.6713, 0.8495, 0.9662], ["O", 0.7027, 0.3456, 0.965], ["Si", 0.6056, 0.8149, 0.8795], ["Si", 0.8265, 0.4045, 0.6958], ["Si", 0.9114, 0.6846, 0.8314], ["O", 0.4319, 0.1564, 0.7546], ["Si", 0.4002, 0.0021, 0.7428], ["O", 0.0219, 0.2515, 0.6601], ["Zr", 0.4707, 0.4392, 0.8821], ["O", 0.4962, 0.8332, 0.8578], ["O", 0.9815, 0.494, 0.61], ["O", 0.8344, 0.1691, 0.9642], ["O", 0.4962, 0.3389, 0.8466], ["O", 0.9175, 0.7968, 0.857], ["Si", 0.091, 0.0938, 0.7234], ["O", 0.8369, 0.6643, 0.6093], ["Si", 0.5128, 0.9481, 0.8337], ["Zr", 0.6548, 0.9925, 0.6316], ["O", 0.262, 0.384, 0.8183], ["O", 0.8571, 0.6922, 0.9655], ["Zr", 0.9571, 0.3994, 0.7505], ["O", 0.5205, 0.9599, 0.7514], ["O", 0.9792, 0.8348, 0.9179], ["O", 0.3278, 0.3465, 0.6511], ["O", 0.6624, 0.8409, 0.61], ["O", 0.1799, 0.8438, 0.6104], ["Zr", 0.0508, 0.7536, 0.7313], ["O", 0.2452, 0.8694, 0.7562], ["O", 0.3228, 0.4065, 0.7609], ["O", 0.7498, 0.0569, 0.6692], ["O", 0.0714, 0.1054, 0.7571], ["O", 0.2987, 0.4353, 0.871], ["O", 0.6987, 0.2524, 0.8622], ["O", 0.674, 0.0258, 0.8205], ["O", 0.6657, 0.3265, 0.6085], ["Zr", 0.6466, 0.9858, 0.9411], ["O", 0.968, 0.0503, 0.8087], ["Zr", 0.8787, 0.366, 0.9396], ["O", 0.1633, 0.0072, 0.6537], ["Si", 0.483, 0.4856, 0.6438], ["O", 0.1234, 0.409, 0.7291], ["O", 0.2012, 0.342, 0.9652], ["Zr", 0.9533, 0.0323, 0.8511], ["O", 0.485, 0.489, 0.9669], ["O", 0.1403, 0.8373, 0.9646], ["O", 0.3978, 0.0073, 0.7088], ["O", 0.8641, 0.276, 0.7046], ["O", 0.1062, 0.0216, 0.8764], ["Si", 0.3303, 0.8733, 0.6868], ["Si", 0.6796, 0.2733, 0.8957], ["O", 0.5656, 0.8504, 0.9104], ["Zr", 0.6017, 0.3471, 0.7447], ["O", 0.4498, 0.0547, 0.8436], ["Si", 0.3486, 0.3461, 0.952], ["O", 0.1542, 0.327, 0.609], ["O", 0.6344, 0.5229, 0.7643], ["O", 0.048, 0.601, 0.765], ["O", 0.8899, 0.7483, 0.7545], ["O", 0.6764, 0.7841, 0.7768], ["O", 0.5083, 0.2296, 0.8919], ["O", 0.2728, 0.593, 0.7875], ["O", 0.7872, 0.4355, 0.9065], ["Si", 0.1806, 0.3941, 0.8468], ["O", 0.4969, 0.5035, 0.6097], ["Zr", 0.1408, 0.1679, 0.6395], ["Zr", 0.6409, 0.9458, 0.7805], ["O", 0.3417, 0.1996, 0.9653], ["O", 0.9576, 0.0895, 0.7055], ["O", 0.2189, 0.5519, 0.6703]]}, "definitions": "The barrier for holes is the channel's valence edge less the insulator's, and that for electrons is the insulator's conduction edge less the channel's. By our own rule, the glass's valence edge passes over one filled level for every 20 anions, which in oxides usually puts it 0.2 to 0.7 eV under the highest, and with nitrogen can put it further. Its conduction edge passes over up to as many empty levels that are spread over fewer than ten atoms.", "run_times": ["r²SCAN and HSE06 on the channel's crystal (8 atoms): 8 s on 16 vCPUs (Intel Xeon).", "melt, quench and vibrations of the glass with PET-MAD, 6 runs (105 atoms): 914 to 1,838 s each on 4 vCPUs (AMD EPYC, Intel Xeon).", "r²SCAN relaxation of the glass in the DFT code, 6 runs (105 atoms): 167 to 313 s each on 16 vCPUs (AMD EPYC).", "levels of the glass in the DFT code, once with HSE06 and twice with dielectric-dependent PBE0, 6 runs (105 atoms): 193 to 270 s each on 16 vCPUs (AMD EPYC).", "melt and quench of the insulator on the channel with PET-MAD, 10 runs (285 atoms): 733 to 1,445 s each on 16 vCPUs (AMD EPYC, Intel Xeon).", "r²SCAN relaxation of the stack in the DFT code, 10 runs (381 atoms): 179 to 457 s each on 16 vCPUs (AMD EPYC, Intel Xeon)."]}